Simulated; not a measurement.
{"formula": "Sr2InSbTe5", "space_group": "Cmc2_1", "property": "Bader charges", "method": {"name": "r²SCAN+rVV10, with Bader's analysis of the density", "program": "our DFT code", "known_error": "In our tests on over 100 crystals, our DFT code's and VASP's mean charges of an element differed by 0.01 e in the median, and by about 0.3 e at most, in perchlorates, where our DFT code's match a calculation with all the electrons."}, "notes": ["Sites are numbered by element in the order of the structure's list, and are given only where an element's atoms differ by 0.05 e or more.", "A Bader charge is not an oxidation state: in a salt it's usually smaller, and in an alloy it also counts how the atoms share the space.", "Our own script averages the atoms' charges, and gives any maximum of the density on a bond between two like atoms of a non-metal or metalloid to those atoms.", "The values leave out spin–orbit coupling.", "The remaining notes are on the crystal's structure and ground state.", "Without spin–orbit coupling, a narrow gap in r²SCAN+rVV10 of a compound of Sb, Te, Hg or Tl can be too wide as well as too narrow."], "structure": {"cell": {"a": 4.462, "b": 19.882, "c": 13.772}, "sites": [["Sr", "4a", 0, 0.1114, 0], ["Sr", "4a", 0, 0.1277, 0.3703], ["In", "4a", 0, 0.4361, 0.2382], ["Sb", "4a", 0, 0.216, 0.6605], ["Te", "4a", 0, 0.048, 0.6178], ["Te", "4a", 0, 0.2799, 0.0119], ["Te", "4a", 0, 0.3056, 0.3228], ["Te", "4a", 0, 0.3594, 0.6824], ["Te", "4a", 0, 0.4959, 0.9115]], "relaxed_in": "r²SCAN+rVV10", "starting_structure": "a calculated one from the Alexandria database"}, "values": {"mean_charges_e": {"Sr": 1.5, "In": 0.77, "Sb": 0.66, "Te": -0.89}, "charges_of_unlike_sites_e": {"Te1": -0.69, "Te2": -0.85, "Te3": -0.82, "Te4": -1.03, "Te5": -1.06}, "mean_basin_volumes_Å3": {"Sr": 21.0, "In": 22.8, "Sb": 25.4, "Te": 43.0}}, "ground_state": {"method": "r²SCAN+rVV10", "program": "our DFT code", "energy_above_hull_meV_per_atom": 17, "magnetic_order": "none"}, "run_times": {"this_property": ["Our DFT code, r²SCAN+rVV10 single point with Bader charges (18 atoms, 80 k-points): 49 s on 16 vCPUs (AMD EPYC)."]}}